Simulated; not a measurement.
{"formula": "MnVS3", "space_group": "P2_1/m", "property": "magnetic moments under pressure", "method": {"name": "r²SCAN, from cells of slightly less and more volume with the shape and atoms relaxed, at 0 K", "program": "dft", "known_error": "In our tests of r²SCAN on three strongly magnetic metals, the net moment's fall with pressure was within 12% of the measured one in two of them, but three times too small in YFe₂, and in 29 crystals whose d ln m/d ln V was 1 or more, another meta-GGA found no magnetic order in half, and typically differed by a factor of two in the rest."}, "notes": ["r²SCAN can give V, Cr or Mn moments that are too large, or that the real metal lacks, and may then make it far too soft. In one test, on ten metals in which a third or more of the atoms were of those elements and had at least 1 μB, three bulk moduli were 24 to 43% below the measured ones, and the rest within 18%.", "The remaining notes are on the crystal's structure and ground state.", "Without a U, r²SCAN can turn an insulating sulfide or selenide with moments into a metal, as r²SCAN did GaV₄S₈ in our tests, though most such metals had no gap in HSE06 either.", "r²SCAN can give a metal moments that are too large, or that the real one lacks, and can choose the wrong order."], "caution": "Some of these results are doubtful; see the notes after them.", "values": {"log_moment_slope_with_log_volume": 0.41, "hydrostatic_bulk_modulus_GPa": 62.5}, "structure": {"cell": {"a": 6.057, "b": 3.519, "c": 8.457, "beta": 102.9}, "sites": [["Mn", "2e", 0.2234, 0.25, 0.4828], ["V", "2e", 0.3869, 0.25, 0.8535], ["S", "2e", 0.5291, 0.25, 0.3377], ["S", "2e", 0.7487, 0.25, 1.0046], ["S", "2e", 0.996, 0.25, 0.6733]], "relaxed_in": "r²SCAN", "starting_structure": "a calculated one from the Alexandria database"}, "ground_state": {"method": "r²SCAN", "program": "dft", "energy_above_hull_meV_per_atom": 39, "magnetic_order": "antiferromagnetic"}, "notes_on_the_results": {"notes": ["With 2% less and more volume (steps of 0.02 in ln V), and the shape and atoms relaxed, in the same magnetic order, the pressure changes by +1.31 and −1.19 GPa, which is a bulk modulus of 62.5 GPa. Each 1% of volume changes a by 0.37%, b by 0.29% and c by 0.38%, and the angles too.", "The integral of the spin density's size, which is 1.27 μB per atom, changes by −0.85% when squeezed and by +0.81% when stretched, so d ln m/d ln V is 0.41.", "In this method a strain lowers the structure's energy, so it is mechanically unstable, and these results are for it with its symmetry kept."]}, "run_times": {"this_property": ["r²SCAN relaxation in a fixed cell, 9 runs (20 atoms, 252 k-points, spin-polarised): from 47 s (5 steps) to 89 s (6 steps) on 16 vCPUs (AMD EPYC), summing to 9.1 min."]}}